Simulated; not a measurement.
{"reaction": "Co(iPr-amd)2 + NH3 → Co(NH2)(iPr-amd) + HiPr-amd", "what": "Exchange of iPr-amd in bis(N,N'-diisopropylacetamidinato)cobalt with NH3, in the gas", "ligands": {"iPr-amd": "N,N'-diisopropylacetamidinato", "NH2": "amido"}, "about": "Each species is calculated as one uncharged molecule in vacuum, in its lowest form found, whatever its form in a real solid, liquid or vapour. Molecules are chosen to fill series, and some have never been made.", "series": ["Exchange of iPr-amd in M(iPr-amd)2 with NH3, in the gas", "Exchange of X in CoX2 with NH3, in the gas", "Exchange of iPr-amd in Co(iPr-amd)2 with a co-reactant, in the gas"], "method": {"program": "The DFT code, in Gaussian basis sets, with all electrons and scalar relativity (X2C).", "structures": "Shapes, conformers and spins were searched with the learned potential OrbMol-v2. The lowest few of each spin were then relaxed in PBE0-D3(BJ), which also gave the harmonic vibrations. That used x2c-TZVPPall on C and H, and the energies' basis on other atoms.", "energies": "Single points on those structures, each with a search for lower electronic states, in x2c-TZVPPall (quadruple zeta from K on) with added diffuse functions, and with no counterpoise correction. Open shells are unrestricted, and so is a singlet where that lowers it. Each species has the spin that is lowest in ωB97M-V, which is the main method. ωB97M(2) is a double hybrid. Its second-order term can fail badly for a partly filled d shell, above all in the first row.", "thermal_terms": "An ideal gas at 1 bar, of rigid rotors with PBE0-D3(BJ)'s unscaled harmonic vibrations. The entropy of modes under about 100 cm⁻¹ is damped by Grimme's formula. Only one conformer counts, so entropies and free energies of floppy molecules are rough. All the methods share these terms, and the spin–orbit shift.", "charges_and_bond_orders": "Intrinsic charges and spin populations come from the DFT code's own form of intrinsic atomic orbitals, and bond orders are Wiberg–Mayer indices in similar orbitals.", "spin_orbit_coupling": "Only degenerate radicals' first-order lowering is counted, from their PBE0 orbitals, or for a free atom from the DFT code's built-in PBE atom."}, "check_against_measurements": "This reaction counts as unchecked, as the check had too few cases like it. On 30 measured exchange enthalpies (nearly all the mean, per ligand, of replacing all of a centre's halides, methyls or hydrides with HF or water), ωB97M-V is off by a mean of 5 kJ/mol (11%), and passes the marks that were set beforehand.", "check_of_the_search": "Of 139 random reactions that were searched again, with 2.5 times the effort and other random starts, 0 of 263 species and 2 of 32 saddles came out over 4 kJ/mol lower. The largest fall in a barrier was 41 kJ/mol (13%). The reaction enthalpies moved by a mean of 0.1 kJ/mol (0.04%). That leaves out 1 whose repeat hadn't ended.", "products_less_reactants": {"enthalpy_at_298_K_kJ_per_mol": {"ωB97M-V": 99.9, "PBE0-D3(BJ)": 96.8, "r²SCAN-D4": 91.6, "ωB97M(2)": 101.0}, "agreement": "The 4 values agree on its sign. They span 9 kJ/mol, or 9% of ωB97M-V's.", "its_parts_kJ_per_mol": {"ωB97M-V electronic energy": 99.2, "spin–orbit shift": 0.0, "PBE0-D3(BJ) zero-point energy": 5.1, "heating to 298 K": -4.4}, "PBE0-D3(BJ)_entropy_at_298_K_J_per_mol_K": 56, "ωB97M-V_Gibbs_energy_at_1_bar_kJ_per_mol": {"298 K": 83, "500 K": 68, "700 K": 53}, "D3(BJ)_dispersion's_part_of_PBE0's_value_kJ_per_mol": 18.6}, "barrier": {"path": "One step, in the reactant's spin, in which one molecule of the co-reactant binds to the centre, and passes a hydrogen to the leaving ligand's donor atom. No other mechanism was searched, and one may be faster. Any complex of the two reactants isn't calculated here. Where a Lewis acid meets a base such as NH3 or H2O, the barrier from their complex can be higher by 100 kJ/mol or more.", "search": "It's the lowest found in 48 tries with the learned potential OrbMol-v2, refined in PBE0-D3(BJ). It was followed downhill to both sides in PBE0-D3(BJ) too.", "check_against_measurements": "This kind of step is unchecked, as the check had no such case. A check on 9 measured activation energies (of β-hydride elimination from alkyls of B, Al and Ga, and of the decay of SiH4, Si2H6 and GeH4) missed its marks, as only 5 gave a saddle in PBE0. With ωB97M-V added for such saddles, 9 of the same cases give one, and ωB97M-V is off by a mean of 10 kJ/mol (6.3%), and most on Si2H6, whose saddle lies under its products. Its changes between like molecules are 83% off, and too few are clear for a verdict.", "notes": ["The saddle lies below the separate reactants, which first bind to each other.", "In enthalpy the saddle lies below the separate products, so parting those takes more than this barrier."], "from_the_separate_reactants_to_the_saddle_without_tunnelling": {"enthalpy_at_298_K_kJ_per_mol": {"ωB97M-V": -10.0, "PBE0-D3(BJ)": -23.9, "r²SCAN-D4": -23.6, "ωB97M(2)": -7.4}, "agreement": "The 4 values agree on its sign. They span 16 kJ/mol, or 164% of ωB97M-V's.", "its_parts_kJ_per_mol": {"ωB97M-V electronic energy": -4.1, "spin–orbit shift": 0.0, "PBE0-D3(BJ) zero-point energy": 0.6, "heating to 298 K": -6.6}, "PBE0-D3(BJ)_entropy_at_298_K_J_per_mol_K": -174, "ωB97M-V_Gibbs_energy_at_1_bar_kJ_per_mol": {"298 K": 42, "500 K": 76, "700 K": 110}, "D3(BJ)_dispersion's_part_of_PBE0's_value_kJ_per_mol": -22.2}, "saddle_in_PBE0-D3(BJ)": {"imaginary_wavenumber_cm⁻¹": 1111, "breaking": [{"bond": "N–H", "length_Å": 1.311, "order": 0.44}, {"bond": "Co–N", "length_Å": 2.977, "order": 0.02}], "forming": [{"bond": "N–H", "length_Å": 1.27, "order": 0.45}, {"bond": "Co–N", "length_Å": 1.979, "order": 0.41}], "moving_hydrogen's_intrinsic_charge_e": 0.28, "centre's_intrinsic_charge_e": 1.21, "atoms_Å": "Co 0.000 0.000 0.000; C -3.078 1.691 -0.943; C -1.917 1.948 -1.890; C -2.218 1.392 -3.279; N -0.722 1.374 -1.327; C 0.510 1.801 -1.582; C 0.840 2.924 -2.520; N 1.425 1.124 -0.917; C 2.843 1.335 -0.987; C 3.532 0.049 -1.425; C 3.366 1.788 0.371; H -3.235 0.617 -0.818; H -4.003 2.128 -1.325; H -2.870 2.114 0.041; H -1.810 3.038 -1.978; H -3.127 1.834 -3.695; H -1.394 1.592 -3.967; H -2.353 0.309 -3.229; H 1.400 2.543 -3.376; H -0.053 3.420 -2.891; H 1.469 3.665 -2.024; H 3.082 2.115 -1.721; H 4.618 0.167 -1.449; H 3.286 -0.755 -0.726; H 3.192 -0.253 -2.416; H 3.127 1.033 1.125; H 4.450 1.928 0.357; H 2.898 2.726 0.675; C 2.040 -1.931 4.000; C 2.259 -2.597 2.651; C 3.693 -2.383 2.177; N 1.303 -2.057 1.713; C 0.934 -2.646 0.587; C 1.394 -4.045 0.263; N 0.147 -1.986 -0.245; C -0.381 -2.609 -1.446; C -1.886 -2.395 -1.507; C 0.301 -2.043 -2.685; H 2.735 -2.328 4.742; H 2.202 -0.854 3.926; H 1.022 -2.095 4.356; H 2.097 -3.674 2.794; H 3.868 -2.857 1.210; H 3.889 -1.314 2.062; H 4.410 -2.790 2.894; H 0.550 -4.738 0.293; H 1.818 -4.088 -0.740; H 2.142 -4.400 0.964; H -0.209 -3.688 -1.427; H -2.312 -2.847 -2.405; H -2.112 -1.326 -1.525; H -2.375 -2.829 -0.633; H 0.146 -0.963 -2.739; H 1.376 -2.225 -2.655; H -0.103 -2.494 -3.595; N -0.133 0.050 1.974; H 0.659 -0.995 1.982; H 0.218 0.874 2.445; H -1.018 -0.186 2.404"}}, "rates": {"method": "Transition-state theory for this one path, with no tunnelling or recrossing, for a free precursor molecule in 100 Pa of the co-reactant. It's capped where the step or its reverse would outrun the collisions of hard spheres 5 Å across. Where the two bind by over about 90 kJ/mol, most of the precursor can be held as their complex, and reacts more slowly than this. It's the forward rate alone, in the high-pressure limit, so a small molecule at a reactor's pressure can be far slower, and a surface far faster. The rates aren't checked against measurements, and an error of 10 kJ/mol changes one 8-fold at 300 °C. The methods share their entropies, whose error can be tenfold too, and isn't in the spread.", "200 °C": {"log10_of_the_rate_per_s": {"ωB97M-V": -1.2, "PBE0-D3(BJ)": -0.8, "r²SCAN-D4": -0.2, "ωB97M(2)": -1.3}, "spread_across_methods_in_powers_of_ten": 1.0, "in_ωB97M-V": {"set_by": "the products' parting", "ΔH_kJ_per_mol": 100, "log10_of_the_prefactor_of_exp(−ΔH/RT)_per_s": 9.8}}, "300 °C": {"log10_of_the_rate_per_s": {"ωB97M-V": 0.9, "PBE0-D3(BJ)": 1.1, "r²SCAN-D4": 1.6, "ωB97M(2)": 0.8}, "spread_across_methods_in_powers_of_ten": 0.9, "in_ωB97M-V": {"set_by": "the products' parting", "ΔH_kJ_per_mol": 100, "log10_of_the_prefactor_of_exp(−ΔH/RT)_per_s": 9.9}}, "400 °C": {"log10_of_the_rate_per_s": {"ωB97M-V": 2.0, "PBE0-D3(BJ)": 2.5, "r²SCAN-D4": 2.9, "ωB97M(2)": 1.8}, "spread_across_methods_in_powers_of_ten": 1.2, "in_ωB97M-V": {"set_by": "the saddle", "ΔH_kJ_per_mol": -8, "log10_of_the_prefactor_of_exp(−ΔH/RT)_per_s": 1.3}}}, "species": [{"species": "Co(iPr-amd)2", "name": "bis(N,N'-diisopropylacetamidinato)cobalt", "formula": "C16H34CoN4", "spin": "quartet", "⟨S²⟩_in_ωB97M-V": 3.759, "spins_tried": ["doublet", "quartet"], "electronic_energies_of_other_low_spins_over_this_one_kJ_per_mol": {"doublet": {"ωB97M-V": 59.5, "PBE0-D3(BJ)": 60.4, "r²SCAN-D4": 37.2, "ωB97M(2)": 22.6}}, "starts_relaxed": {"by the learned potential": 98, "by DFT, until clearly higher": 4}, "in_PBE0-D3(BJ)": {"bonds_to_the_centre": [{"ligand": "iPr-amd", "count": 2, "binds": "by 2 of its 2 possible donor atoms", "distances_Å": {"Co–N": [2.012, 2.016]}, "sum_of_those_bonds'_orders": 0.69, "ligand's_intrinsic_charge_e": -0.59}], "angles_degrees": {"N–Co–N": [66, 134, 135, 136]}, "centre's_charge_e": {"intrinsic": 1.19, "Bader": 1.22}, "centre's_intrinsic_spin_population": 2.67, "dipole_moment_D": 0.09, "highest_filled_level_eV": -5.37, "orbital_gap_eV": 5.04, "zero_point_energy_kJ_per_mol": 1279.2, "entropy_at_298_K_J_per_mol_K": 772, "strongest_harmonic_infrared_bands_[cm⁻¹,km/mol]": [[1360, 192], [1460, 191], [1573, 1163], [3040, 188], [3119, 383]], "atoms_Å": "Co 0.000 0.000 0.000; C 3.150 0.797 -1.582; C 2.344 2.000 -1.123; C 3.024 2.693 0.052; N 1.020 1.557 -0.775; C -0.063 2.317 -0.751; C -0.120 3.748 -1.189; N -1.107 1.657 -0.277; C -2.446 2.180 -0.215; C -3.132 1.634 1.027; C -3.232 1.816 -1.471; H 3.211 0.060 -0.777; H 4.165 1.086 -1.862; H 2.673 0.318 -2.439; H 2.300 2.710 -1.962; H 4.037 3.013 -0.207; H 2.459 3.571 0.372; H 3.085 2.007 0.900; H -0.324 4.392 -0.331; H 0.814 4.069 -1.644; H -0.928 3.897 -1.906; H -2.421 3.275 -0.132; H -4.157 1.999 1.107; H -3.157 0.542 0.986; H -2.586 1.921 1.927; H -3.278 0.729 -1.573; H -4.253 2.203 -1.429; H -2.750 2.214 -2.366; C 0.171 -0.155 3.671; C 0.749 -1.334 2.905; C 2.272 -1.341 2.992; N 0.313 -1.261 1.536; C 0.045 -2.309 0.775; C 0.059 -3.720 1.277; N -0.241 -1.947 -0.466; C -0.688 -2.828 -1.511; C -2.182 -3.114 -1.395; C -0.363 -2.192 -2.852; H 0.488 -0.167 4.716; H 0.509 0.781 3.220; H -0.919 -0.169 3.635; H 0.376 -2.256 3.372; H 2.693 -2.191 2.451; H 2.670 -0.429 2.539; H 2.613 -1.389 4.029; H -0.741 -3.864 2.006; H -0.079 -4.438 0.472; H 1.001 -3.938 1.782; H -0.151 -3.786 -1.459; H -2.525 -3.768 -2.200; H -2.742 -2.177 -1.449; H -2.418 -3.590 -0.442; H -0.873 -1.230 -2.942; H 0.710 -2.012 -2.942; H -0.682 -2.829 -3.679"}}, {"species": "NH3", "name": "ammonia", "formula": "H3N", "smiles": "N", "spin": "singlet"}, {"species": "Co(NH2)(iPr-amd)", "name": "amido(N,N'-diisopropylacetamidinato)cobalt", "formula": "C8H19CoN3", "spin": "quartet", "⟨S²⟩_in_ωB97M-V": 3.762, "spins_tried": ["doublet", "quartet"], "electronic_energies_of_other_low_spins_over_this_one_kJ_per_mol": {"broken-symmetry doublet (a mixture of spins, with ⟨S²⟩ = 0.92 in ωB97M-V)": {"ωB97M-V": 62.3, "PBE0-D3(BJ)": 62.9, "r²SCAN-D4": 38.1, "ωB97M(2)": 29.5}}, "starts_relaxed": {"by the learned potential": 70, "by DFT, until clearly higher": 4}, "in_PBE0-D3(BJ)": {"bonds_to_the_centre": [{"ligand": "NH2", "count": 1, "distances_Å": {"Co–N": 1.82}, "bond_order": 0.75, "relaxed_force_constant_N_per_m": 319, "ligand's_intrinsic_charge_e": -0.58}, {"ligand": "iPr-amd", "count": 1, "binds": "by 2 of its 2 possible donor atoms", "distances_Å": {"Co–N": [1.96, 2.038]}, "sum_of_those_bonds'_orders": 0.73, "ligand's_intrinsic_charge_e": -0.56}], "angles_degrees": {"N–Co–N": [66, 123, 171]}, "centre's_charge_e": {"intrinsic": 1.14, "Bader": 1.14}, "centre's_intrinsic_spin_population": 2.67, "dipole_moment_D": 2.63, "highest_filled_level_eV": -5.79, "orbital_gap_eV": 4.84, "zero_point_energy_kJ_per_mol": 705.4, "entropy_at_298_K_J_per_mol_K": 554, "strongest_harmonic_infrared_bands_[cm⁻¹,km/mol]": [[373, 107], [1460, 108], [1531, 274], [1585, 401], [3121, 125]], "atoms_Å": "Co 0.000 0.000 0.000; N 1.267 -1.208 0.497; H 1.462 -1.511 1.438; H 1.922 -1.656 -0.128; C -0.637 0.351 3.590; C -1.773 0.805 2.690; C -2.981 -0.113 2.833; N -1.298 0.837 1.329; C -1.829 1.543 0.353; C -2.970 2.500 0.499; N -1.231 1.291 -0.810; C -1.541 1.971 -2.043; C -0.678 3.217 -2.219; C -1.346 1.012 -3.205; H -0.949 0.338 4.636; H -0.323 -0.658 3.312; H 0.224 1.012 3.490; H -2.066 1.816 3.009; H -3.810 0.223 2.208; H -2.714 -1.125 2.522; H -3.326 -0.149 3.869; H -2.731 3.458 0.036; H -3.853 2.104 -0.009; H -3.223 2.668 1.543; H -2.594 2.281 -2.039; H -0.918 3.737 -3.150; H 0.378 2.937 -2.244; H -0.817 3.914 -1.391; H -0.307 0.672 -3.240; H -1.985 0.135 -3.095; H -1.575 1.495 -4.157"}}, {"species": "HiPr-amd", "name": "N,N'-diisopropylacetamidine", "formula": "C8H18N2", "smiles": "CC(=NC(C)C)NC(C)C", "spin": "singlet"}], "run_times": ["search over shapes, conformers and spins, with the learned potential OrbMol-v2, 4 runs (4 to 55 atoms): 11 to 1,505 s each on 4 vCPUs (AMD EPYC).", "PBE0-D3(BJ) relaxations and vibrations, in the DFT code (55 atoms): 5,958 s on 32 vCPUs (AMD EPYC).", "single points in four functionals, with PBE0's charges and bond orders, in the DFT code, 3 runs (55 to 59 atoms): 1,092 to 1,417 s each on 32 vCPUs (AMD EPYC).", "PBE0-D3(BJ) relaxations and vibrations, in the DFT code (4 atoms): 7 s on 4 vCPUs (AMD EPYC).", "single points in four functionals, with PBE0's charges and bond orders, in the DFT code (4 atoms): 15 s on 4 vCPUs (AMD EPYC).", "PBE0-D3(BJ) relaxations and vibrations, in the DFT code, 2 runs (28 to 31 atoms): 95 to 2,645 s each on 16 vCPUs (AMD EPYC).", "single points in four functionals, with PBE0's charges and bond orders, in the DFT code, 3 runs (28 to 31 atoms): 60 to 835 s each on 16 vCPUs (AMD EPYC).", "search for the saddle point, with the learned potential OrbMol-v2 (59 atoms): 3,897 s on 4 vCPUs (AMD EPYC).", "PBE0-D3(BJ) saddle search and vibrations, in the DFT code (59 atoms): 4,039 s on 32 vCPUs (AMD EPYC)."]}